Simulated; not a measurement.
{"formula": "Na2TlYF8", "space_group": "Pmmm", "property": "spin–orbit splittings at the band edges", "method": {"name": "r²SCAN with spin–orbit coupling", "program": "dft", "known_error": "In our tests on 11 semiconductors with no atom heavier than tellurium, r²SCAN's split-off energies were typically 5% under the measured ones (in Carrier and Wei, arXiv:cond-mat/0403409), while its gaps are usually too narrow, and its spin splittings have had only one test against measurement (Sakano et al., arXiv:1205.3005)."}, "notes": ["The bands, and so the gap, were made self-consistent with spin–orbit coupling, with no atom moved.", "The crystal has an inversion, which with time reversal keeps every level twofold, so no band's spins are split.", "Coordinates of k are in the reciprocal axes of the conventional cell.", "The remaining notes are on the crystal's structure and ground state.", "The gap of a halide in r²SCAN is typically 25 to 35% too narrow, by our tests."], "values": {"r²SCAN_gap_without_the_coupling_eV": 3.57, "r²SCAN_gap_with_the_coupling_eV": 3.59, "valence_top_at": "zone-boundary point k = (0.5, 0, 0)", "conduction_bottom_at": "Γ", "valence_spin_splitting_meV": 0, "valence_spin_splitting_coefficient_α_eV_Å": 0, "conduction_spin_splitting_meV": 0, "conduction_spin_splitting_coefficient_α_eV_Å": 0}, "structure": {"cell": {"a": 3.77, "b": 5.456, "c": 7.575}, "sites": [["Na", "2q", 0, 0, 0.2479], ["Tl", "1f", 0.5, 0.5, 0], ["Y", "1h", 0.5, 0.5, 0.5], ["F", "2m", 0, 0.2648, 0], ["F", "2n", 0, 0.2666, 0.5], ["F", "4v", 0.5, 0.2669, 0.2497]], "relaxed_in": "r²SCAN", "starting_structure": "a calculated one from the Alexandria database"}, "ground_state": {"method": "r²SCAN", "program": "dft", "energy_above_hull_meV_per_atom": 10, "magnetic_order": "none"}, "notes_on_the_results": {"notes": ["Without the coupling, neither edge is a threefold level that lies clear of the other bands, so no split-off energy is given."]}, "run_times": {"this_property": ["r²SCAN+SOC single point with band energies (12 atoms, 60 k-points, with a search for the band edges over many further k-points): 14 s on 16 vCPUs (Intel Xeon)."]}}